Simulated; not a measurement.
{"formula": "AgVO3·H2O", "space_group": "Pnma", "property": "point defect", "of": {"defect": "H vacancy"}, "method": {"name": "HSE06 supercell at one k-point, with the atoms held where r²SCAN+rVV10 left them after a search in PBEsol, and corrected for its size", "program": "VASP 6.6.1, with our DFT code for the band gap and the permittivities, and pydefect 0.10.1 for the correction", "known_error": "This sort of defect wasn't checked systematically, but donors' levels deeper than 0.1 eV were 0.3 eV from measured ones on average, and anion vacancies' 0.5 eV; it binds localised holes less deeply than our study in r²SCAN, by up to 2 eV in the widest gaps."}, "notes": ["Only the nearest neighbours are listed, so longer bonds may be left out.", "In such a compound of V, HSE06's gap may be too wide as well as too narrow, and the levels' depths err with it.", "The remaining notes are on the crystal's structure and ground state.", "r²SCAN+rVV10 puts Cu's and Ag's filled d levels too high, so such a compound's gap is typically 0.8 to 1.5 eV too narrow, and can close."], "caution": "The crystal's structure or ground state is in some doubt; see the notes after the results.", "structure": {"cell": {"a": 6.565, "b": 3.69, "c": 15.382}, "sites": [["Ag", "4c", 0.0861, 0.25, 0.0941], ["V", "4c", 0.3804, 0.25, 0.9387], ["O", "4c", 0.0842, 0.25, 0.4685], ["O", "4c", 0.1243, 0.25, 0.9453], ["O", "4c", 0.1995, 0.25, 0.2282], ["O", "4c", 0.4513, 0.25, 0.8372], ["H", "8d", 0.1427, 0.0449, 0.2608]], "relaxed_in": "r²SCAN+rVV10", "starting_structure": "a measured one from the Crystallography Open Database"}, "values": {"host_band_gap_eV": 3.33, "stable_charges": [0, -1], "further_charges_may_be_stable": true, "transition_levels": [{"charges": "0/-1", "above_valence_band_eV": 1.18, "below_conduction_band_eV": 2.15}]}, "ground_state": {"method": "r²SCAN+rVV10", "program": "our DFT code", "energy_above_hull_meV_per_atom": 57, "magnetic_order": "none"}, "notes_on_the_results": {"notes": ["Charges from +1 to −1 were calculated, in a supercell of 128 atoms whose images lie 9.9 Å apart. There, at one mean-value k-point, away from Γ, VASP relaxed five defect structures with PBEsol, and then, with r²SCAN+rVV10, the best at each charge that the defect held. A relaxation stops, often at its first step in the second functional, once it is predicted to gain under 4 meV more in the first or 8 meV in the second, and that gain is counted. One that runs out of steps may have up to 50 meV left. The size correction (after Kumagai and Oba) uses a static permittivity taken as 6.3 to 14.6 by axis. In our DFT code's perturbation theory with r²SCAN a polar vibration is too near zero in frequency to fix the permittivity, and that vibration is taken as real and very soft.", "VASP then ran HSE06 on three of the defect's structures and on the perfect cell, with the atoms held. Those are the states that were stable in r²SCAN or might become so, and the hybrid hasn't tested any other charge. The valence-band top is the perfect cell's highest level, moved by r²SCAN's step from its k-point to the true top, and the gap of 3.3 eV is HSE06's by our DFT code.", "As the Fermi level rises through the gap, the defect's charge goes from 0 to −1. (0/−1) lies 1.18 eV above the valence-band top and 2.15 eV below the conduction-band bottom. No positive state was found to be stable in the gap (but no starting structure put a second hole into the first one's distortion).", "Counting from the valence-band top, the study from r²SCAN+rVV10's energies, in the same gap, has (0/−1) at 1.30 eV. That study's energy at a charge of 0 isn't plain r²SCAN's, whose self-interaction tends to spread a carrier. The trapped hole's energy is taken from its orbital, as calculated in the same structure without that carrier.", "At a charge of −1, one H atom nearby moves 1.2 Å, to lie between two empty sites, and then has 2 O at 1.22 Å, while 2 other H atoms move 1.0 to 1.2 Å towards the site. At a charge of 0, with one unpaired electron and 83% of the atoms' spin on one O and one Ag, one H atom nearby moves 1.5 Å, to lie between two empty sites, and then has 1 O at 1.00 Å, while 2 other H atoms move 1.0 to 1.1 Å towards the site.", "With self-interaction taken out, the study in r²SCAN traps a hole 1.30 eV from the valence-band top, at a charge of 0. Methods can differ by half an eV or more on such a carrier, even on one structure.", "The remaining notes are on the crystal's structure and ground state.", "The crystal's relaxation moved far from the starting structure.", "Its volume ends 9% smaller and its cell's a ends 8% shorter than in the measured structure from which it began. The calculation leaves out thermal and zero-point expansion."]}, "run_times": {"this_property": ["Our DFT code, r²SCAN single point (32 atoms, 24 k-points): 12 s on 4 vCPUs (AMD EPYC).", "Our DFT code, r²SCAN single point (32 atoms, 108 k-points): 17 s on 16 vCPUs (AMD EPYC).", "Our DFT code, r²SCAN single point with band energies, 3 runs (32 atoms, 24 k-points): from 10 s (bands at 25 k-points) to 14 s (bands at 36 k-points) on 16 vCPUs (AMD EPYC), summing to 38 s.", "Our DFT code, HSE06 single point with band energies (32 atoms, 24 k-points, bands at 3 k-points): 2.7 min on 16 vCPUs (AMD EPYC).", "Our DFT code, r²SCAN single point with band energies (32 atoms, 64 k-points, bands at 4 k-points): 9 s on 16 vCPUs (AMD EPYC).", "Our DFT code, r²SCAN DFPT Γ-point phonons, permittivity and Born charges with their ground state (32 atoms, 40 k-points, further k-points of its own for the field's response): 76 s on 16 vCPUs (AMD EPYC).", "pydefect, finite-size charge corrections, 9 runs: 2 to 4 s each on 4 vCPUs (AMD EPYC), summing to 29 s.", "Its runs, timed or not, include those on the perfect crystal, and the semilocal search for the defect's structures."]}}